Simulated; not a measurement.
{"formula": "Ba2Ni7F18", "space_group": "P-1", "property": "refractive index and optical absorption", "method": {"name": "r²SCAN+U by independent particles, moved to HSE06's gap, without excitons, local fields, phonons or spin–orbit coupling", "program": "dft", "known_error": "We have no test on magnets, and in our tests on 54 other crystals with direct gaps over 1.2 eV, it missed the refractive index measured below the gap by 3% on average."}, "notes": ["In a magnet one shift for all transitions is crude, and those within an ion's own shell, which colour many such crystals, are missing.", "The onsets share the error of HSE06's gap. In our tests on 44 magnetic insulators of 3d metals, HSE06 missed the measured gap, mostly an edge of absorption, by 0.7 eV on average, and was usually too wide.", "Coordinates of k are in the reciprocal axes of the conventional cell.", "The remaining notes are on the crystal's structure and ground state.", "In our tests on five chlorides and bromides, the gap in r²SCAN with a U was up to 1.5 eV too narrow. We have tested no fluoride, whose gap may be several eV too narrow.", "r²SCAN+U can choose the wrong magnetic order, or give one to a crystal that really has none."], "structure": {"cell": {"a": 6.922, "b": 7.225, "c": 7.446, "alpha": 94.44, "beta": 93.24, "gamma": 115.76}, "sites": [["Ba", "2i", 0.3132, 0.6928, 0.1339], ["Ni", "1a", 0, 0, 0], ["Ni", "2i", 0.1818, 0.3848, 0.6962], ["Ni", "2i", 0.1903, 0.8769, 0.6823], ["Ni", "2i", 0.3948, 0.2786, 0.3825], ["F", "2i", 0.0807, 0.2833, 0.929], ["F", "2i", 0.0964, 0.1249, 0.2602], ["F", "2i", 0.0986, 0.6055, 0.7796], ["F", "2i", 0.1084, 0.7717, 0.4257], ["F", "2i", 0.283, 0.0077, 0.9436], ["F", "2i", 0.2953, 0.1754, 0.6212], ["F", "2i", 0.318, 0.5128, 0.4727], ["F", "2i", 0.4802, 0.5615, 0.8232], ["F", "2i", 0.4957, 0.9224, 0.6812]], "relaxed_in": "r²SCAN+U (U = 2.4 eV on Ni)", "starting_structure": "a measured one from the Crystallography Open Database"}, "values": {"refractive_index_at_long_wavelengths": 1.56, "electronic_permittivity": 2.44, "refractive_index_at_589_nm": 1.57, "refractive_index_at_589_nm_by_polarisation": {"at 37° from b": 1.56, "at 60° from c": 1.57, "at 31° from a": 1.58}, "birefringence_at_long_wavelengths": 0.013, "birefringence_at_589_nm": 0.014, "abbe_number": 74, "onset_of_direct_absorption_at_1_per_μm_eV": 6.26, "onset_above_band_gap_eV": 0.28, "onset_of_direct_absorption_at_10_per_μm_eV": 7.28, "direct_absorption_at_589_nm_per_μm": 0, "efficiency_of_an_ideal_solar_cell_0.5_μm_thick_by_direct_absorption_percent": 0.0}, "ground_state": {"method": "r²SCAN+U", "program": "dft", "energy_above_hull_meV_per_atom": 0, "magnetic_order": "ferrimagnetic"}, "notes_on_the_results": {"notes": ["Every transition is moved up by 1.20 eV, which makes the least direct gap 6.10 eV, as in HSE06. The band gap in HSE06 is 5.98 eV, and without a phonon or the flip of a spin nothing is absorbed between the two.", "The transition across r²SCAN+U's least direct gap, at the zone-boundary point k = (0, 0.5, 0), is forbidden or nearly so: its Kane energy 2|p|²/m is under 0.01 eV. The first transition at that point whose mean Kane energy is 1 eV or more lies 2.52 eV higher.", "Some polarisation reaches 1 per μm at 6.19 eV, and at 6.32 eV all of them do, a spread of 0.13 eV. The first polarisation lies at 36° from c and the last nearly perpendicular to the ab plane, 25° apart. In between, the strongest absorption falls back to 1.2 per μm, at 6.26 eV.", "Up to 13 eV, the mean ε₂, smoothed, has peaks of 0.56 at 7.7 eV and 1.6 at 9.5 eV."]}, "run_times": {"this_property": ["HSE06 single point with band energies (27 atoms, 3×3×3 k-mesh, bands at 5 k-points, spin-polarised): 1.9 min on 16 vCPUs (AMD EPYC).", "r²SCAN+U single point with independent-particle optics, 2 runs (27 atoms, 144 k-points, spin-polarised): 2.5 min (1 k-point for the optics, 94 empty bands) and 28 min (120 empty bands) on 16 vCPUs (AMD EPYC).", "Together these used 8.7 vCPU-hours."]}}